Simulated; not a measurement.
{"formula": "Al2CS", "space_group": "I-42d", "property": "phonon spectrum", "method": {"name": "harmonic phonons by finite displacements in r²SCAN", "program": "The DFT code for the forces and phonopy 4.13 for the interpolation, with our own scripts for the force constants and sums", "known_error": "In our tests of r²SCAN on insulators without moments, the highest optical frequency at Γ, without any longitudinal shift, was typically 1.3% from the measured one (91 crystals) and the entropy at 298 K 1.2% (62), with nine in ten within about 6 and 4%, but one soft polar mode was 30% too low."}, "notes": ["The force constants are from frozen waves at 10 distinct wavevectors, on a superlattice that is at least 14 Å across.", "The LO–TO splitting is from Born charges and ε∞ found by perturbation theory with r²SCAN.", "The optical frequencies at Γ are without the shift of the longitudinal modes.", "The sums over the modes are given whether or not the crystal survives to each temperature, and leave out anharmonicity and thermal expansion.", "An instability between the calculated wavevectors could be missed, as could a weak one to a uniform strain.", "The Debye temperature is that of a Debye spectrum with the same mean frequency, and can lie far from the usual one, which rests on the sound waves.", "The dispersion's lines are in the reciprocal axes of the conventional cell, and run from Γ up to the wave that doubles the primitive cell. A point with * is interpolated, which is least sure for the lowest branches, and can make a real mode imaginary. At ζ = 0 the longitudinal modes have their shift for that direction.", "Wavevectors q are in the reciprocal axes of the conventional cell.", "The remaining notes are on the crystal's structure and ground state.", "The gap in r²SCAN is typically 20 to 30% too narrow, by our tests."], "structure": {"cell": {"a": 5.015, "c": 9.68}, "sites": [["Al", "8d", 0.1762, 0.25, 0.125], ["C", "4a", 0, 0, 0], ["S", "4b", 0, 0, 0.5]], "relaxed_in": "r²SCAN", "starting_structure": "a calculated one from the Open Quantum Materials Database"}, "values": {"has_imaginary_modes": false, "highest_frequency_cm-1": 853, "optical_frequencies_at_gamma_cm-1": [202, 202, 268, 296, 296, 297, 347, 347, 349, 349, 358, 365, 391, 399, 515, 656, 656, 728, 728, 733, 767], "highest_longitudinal_frequency_at_gamma_cm-1": 853, "frequencies_at_zone_boundary_cm-1": {"q = (1/2, 0, 1/2)": [150, 161, 192, 206, 231, 236, 282, 291, 293, 304, 330, 331, 345, 356, 360, 369, 454, 472, 678, 693, 726, 743, 759, 782], "q = (1/2, 1/2, 0)": [154, 154, 167, 167, 181, 181, 261, 261, 329, 329, 339, 339, 358, 358, 396, 396, 465, 465, 692, 692, 715, 715, 760, 760], "q = (0, 0, 1)": [162, 162, 179, 179, 222, 222, 254, 254, 291, 291, 324, 324, 367, 367, 387, 387, 477, 477, 676, 676, 709, 709, 807, 807]}, "dispersion_cm-1": {"(ζ, 0, 0)": {"ζ = 0": [0, 0, 0, 202, 202, 268, 296, 297, 297, 347, 348, 349, 358, 365, 391, 398, 399, 515, 656, 675, 728, 733, 767, 802], "ζ = 1/4*": [86, 96, 139, 201, 214, 253, 276, 282, 305, 325, 334, 341, 357, 371, 375, 393, 432, 494, 673, 677, 725, 738, 767, 791], "ζ = 1/2": [153, 172, 173, 195, 238, 256, 267, 269, 293, 311, 327, 336, 357, 360, 368, 370, 450, 462, 680, 698, 720, 757, 761, 771], "ζ = 3/4*": [159, 168, 188, 200, 213, 238, 249, 265, 297, 311, 332, 336, 344, 358, 384, 386, 456, 459, 678, 708, 711, 713, 790, 792], "ζ = 1": [162, 162, 179, 179, 222, 222, 254, 254, 291, 291, 324, 324, 367, 367, 387, 387, 477, 477, 676, 676, 709, 709, 807, 807]}, "(ζ, ζ, 0)": {"ζ = 0": [0, 0, 0, 202, 202, 268, 296, 297, 297, 347, 348, 349, 358, 365, 391, 398, 399, 515, 656, 675, 728, 733, 767, 802], "ζ = 1/8*": [50, 71, 107, 199, 213, 260, 273, 298, 300, 335, 338, 350, 352, 363, 388, 396, 422, 503, 665, 676, 724, 738, 765, 798], "ζ = 1/4": [99, 137, 186, 200, 201, 238, 250, 263, 302, 329, 331, 353, 354, 360, 385, 404, 441, 480, 679, 680, 716, 746, 756, 784], "ζ = 3/8*": [141, 171, 171, 177, 199, 201, 228, 278, 301, 334, 334, 352, 355, 362, 383, 408, 457, 464, 684, 694, 706, 739, 754, 769], "ζ = 1/2": [154, 154, 167, 167, 181, 181, 261, 261, 329, 329, 339, 339, 358, 358, 396, 396, 465, 465, 692, 692, 715, 715, 760, 760]}, "(0, 0, ζ)": {"ζ = 0": [0, 0, 0, 202, 202, 268, 296, 296, 304, 347, 347, 349, 349, 365, 391, 391, 399, 515, 656, 656, 728, 728, 733, 853], "ζ = 1/4*": [53, 53, 71, 200, 200, 262, 292, 292, 292, 336, 336, 358, 358, 362, 384, 404, 411, 504, 658, 658, 726, 726, 741, 850], "ζ = 1/2": [101, 101, 139, 195, 195, 248, 272, 280, 280, 328, 328, 352, 364, 364, 382, 408, 440, 486, 664, 664, 721, 721, 761, 840], "ζ = 3/4*": [141, 141, 187, 187, 196, 233, 263, 263, 264, 325, 325, 330, 367, 367, 383, 398, 464, 480, 672, 672, 713, 713, 785, 826], "ζ = 1": [162, 162, 179, 179, 222, 222, 254, 254, 291, 291, 324, 324, 367, 367, 387, 387, 477, 477, 676, 676, 709, 709, 807, 807]}}, "density_of_states": {"bin_width_cm-1": 50, "percent_of_modes": [0, 1, 4, 11, 10, 10, 16, 14, 4, 5, 0, 0, 0, 8, 9, 7, 1]}, "mean_frequency_cm-1": 404, "mean_frequency_by_element_cm-1": {"Al": 345, "C": 640, "S": 285}, "debye_temperature_of_the_mean_frequency_K": 774, "widest_gap_cm-1": 141, "branch_groups": [{"branches": 18, "range_cm-1": [0, 515], "kinetic_energy_percent": {"Al": 60, "S": 33}}, {"branches": 6, "range_cm-1": [656, 853], "kinetic_energy_percent": {"C": 81, "Al": 19}}], "zero_point_energy_meV_per_atom": 75.1, "vibrational_free_energy_meV_per_atom": {"50 K": 75, "100 K": 74, "200 K": 68, "298 K": 55, "600 K": -19, "1000 K": -171}, "vibrational_entropy_J_per_K_mol_atoms": {"50 K": 0.4, "100 K": 2.6, "200 K": 9.4, "298 K": 15.8, "600 K": 30.3, "1000 K": 42.3}, "isochoric_heat_capacity_J_per_K_mol_atoms": {"50 K": 1.2, "100 K": 5.9, "200 K": 13.8, "298 K": 18.1, "600 K": 22.7, "1000 K": 24.1}, "isochoric_specific_heat_at_298_K_J_per_g_K": 0.739, "mean_on_site_force_constant_N_per_m": {"Al": 229, "C": 315, "S": 168}, "rms_displacement_along_one_axis_at_298_K_Å": {"Al": 0.072, "C": 0.07, "S": 0.07}, "rms_displacement_along_one_axis_at_0_K_Å": {"Al": 0.048, "C": 0.052, "S": 0.046}, "rms_displacement_by_axis_at_298_K_Å": {"Al": {"c": 0.073, "perpendicular to c": 0.071}, "C": {"c": 0.068, "perpendicular to c": 0.071}, "S": {"c": 0.074, "perpendicular to c": 0.068}}}, "ground_state": {"method": "r²SCAN", "program": "dft", "energy_above_hull_meV_per_atom": 0, "magnetic_order": "none"}, "notes_on_the_results": {"notes": ["The zone's boundary is listed only where a wave doubles the cell. The softest mode there has 68% of its kinetic energy on Al, 18% on S and 14% on C. Al moves furthest."]}, "run_times": {"this_property": ["r²SCAN single point, 9 runs (8 atoms, 256 k-points): 9 to 22 s each on 4 vCPUs (AMD EPYC), summing to 2.5 min.", "r²SCAN single point, 60 runs: from 8 s (16 atoms, 128 k-points) to 47 s (32 atoms, 64 k-points) on 16 vCPUs, summing to 14 min.", "r²SCAN DFPT permittivity and Born charges with their ground state (8 atoms, 128 k-points, further k-points of its own for the field's response): 10 s on 4 vCPUs (Intel Xeon 6975P-C).", "phonopy, phonon spectrum and thermal properties from given force constants (8 atoms): 3 s on 4 vCPUs (Intel Xeon).", "phonopy, phonon density of states from given force constants (8 atoms): 3 s on 4 vCPUs (Intel Xeon).", "phonopy, phonon dispersion from given force constants (8 atoms): 2 s on 4 vCPUs (Intel Xeon).", "Together these used 4.0 vCPU-hours."]}}